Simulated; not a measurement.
{"formula": "C20H34N4O4S2", "space_group": "P-1", "property": "effective masses", "method": {"name": "r²SCAN+rVV10 without spin–orbit coupling or phonons, as the bare bands' conductivity masses, averaged over each edge's carriers at 300 K", "program": "The DFT code and BoltzTraP2 26.3.1"}, "notes": ["A carrier's mass is the harmonic mean over directions.", "The distance to the next band is the least at one k-point, among the states within 0.1 eV of the edge.", "Values are capped at 50 mₑ. A heavier mass is only rough, and the interpolation's noise can make it far too light.", "Coordinates of k are in the reciprocal axes of the conventional cell.", "The remaining notes are on the crystal's structure and ground state.", "In a crystal of molecules, the gap in r²SCAN+rVV10 was typically 35 to 45% narrower than by G₀W₀ in our tests."], "caution": "Some of these results are doubtful; see the notes after them.", "structure": {"cell": {"a": 7.696, "b": 7.427, "c": 10.97, "alpha": 76.38, "beta": 83.64, "gamma": 66.33}, "sites": [["C", "2i", 0.0561, 0.183, 0.0666], ["C", "2i", 0.0811, 0.4619, 0.7116], ["C", "2i", 0.0911, 0.8495, 0.8357], ["C", "2i", 0.1053, 0.2623, 0.416], ["C", "2i", 0.2188, 0.4822, 0.6279], ["C", "2i", 0.2604, 0.0386, 0.0954], ["C", "2i", 0.288, 0.6952, 0.874], ["C", "2i", 0.3965, 0.0695, 0.9879], ["C", "2i", 0.4245, 0.3529, 0.6277], ["C", "2i", 0.4479, 0.7145, 0.788], ["H", "2i", 0.0179, 0.1722, 0.9758], ["H", "2i", 0.0468, 0.3375, 0.0551], ["H", "2i", 0.0581, 0.839, 0.7439], ["H", "2i", 0.0871, 1.0016, 0.8247], ["H", "2i", 0.1055, 0.3417, 0.7939], ["H", "2i", 0.2945, 0.5429, 0.8814], ["H", "2i", 0.2696, 0.0236, 0.5476], ["H", "2i", 0.2709, 0.8826, 0.1151], ["H", "2i", 0.3025, 0.0602, 0.1815], ["H", "2i", 0.3216, 0.696, 0.9682], ["H", "2i", 0.2724, 0.4023, 0.2343], ["H", "2i", 0.3526, 0.0486, 0.9021], ["H", "2i", 0.3856, 0.1052, 0.413], ["H", "2i", 0.3836, 0.2262, 0.969], ["H", "2i", 0.4517, 0.2175, 0.701], ["H", "2i", 0.4723, 0.3056, 0.5385], ["H", "2i", 0.5128, 0.4282, 0.6454], ["O", "2i", 0.3853, 0.4188, 0.1734], ["O", "2i", 0.4238, 0.8442, 0.6904], ["N", "2i", 0.0998, 0.3961, 0.3117], ["N", "2i", 0.263, 0.1047, 0.4588], ["S", "2i", 0.1156, 0.6955, 0.5104]], "relaxed_in": "r²SCAN+rVV10", "starting_structure": "a measured one from the Crystallography Open Database"}, "values": {"electron_mass_mₑ": 1.7, "electron_masses_by_direction_mₑ": {"at 20° from the normal to the bc plane": 1.1, "at 15° from [110]": 1.4, "at 5° from the normal to the ab plane": 8.9}, "electron_density_of_states_mass_mₑ": 1.9, "effective_density_of_conduction_states_at_300_K_per_cm3": 6.4e+19, "conduction_bottom_at": "zone-boundary point k = (0.5, 0, 0)", "distance_to_the_next_conduction_band_eV": 0.58, "hole_mass_mₑ": 13, "hole_masses_by_direction_mₑ": {"along [1−10]": 5.9, "at 3° from [110]": 16, "normal to the ab plane": "over 50"}, "hole_density_of_states_mass_mₑ": 13, "effective_density_of_valence_states_at_300_K_per_cm3": 1.1e+21, "valence_top_at": "near k = (0.12, −0.25, 0.03)", "distance_to_the_next_valence_band_eV": 0.0}, "ground_state": {"method": "r²SCAN+rVV10", "program": "dft", "energy_above_hull_meV_per_atom": 118, "magnetic_order": "none"}, "notes_on_the_results": {"notes": ["Holes, whose edge lies at a point near k = (0.12, −0.25, 0.03): 5.89 mₑ along [1−10], 16.0 at 3° from [110] and 3000 normal to the ab plane, with a harmonic mean of 12.9. Their density-of-states mass, with all bands and valleys, is 12.6 mₑ. At the edge's own wavevector, the next band lies 0.11 eV lower. Among the states within 0.1 eV of the edge, that vertical distance falls to zero.", "The remaining notes are on the crystal's structure and ground state.", "Its volume ends 8% smaller than in the measured structure from which it began. The calculation leaves out thermal and zero-point expansion."], "on_the_method": {"known_error": "We have no test on crystals of molecules or on bands as narrow as its holes', whose masses depend strongly on the functional, and whose real carriers often hop as small polarons."}}, "run_times": {"this_property": ["r²SCAN+rVV10 single point with band energies, 6 runs (64 atoms, 18 k-points): from 7 s (bands at 1 k-point) to 46 s (bands at 320 k-points) on 16 vCPUs (AMD EPYC), summing to 2.9 min.", "BoltzTraP2, band interpolation and Boltzmann transport (64 atoms, 3 bands, 489 irreducible k-points): 5 s on 4 vCPUs (Intel Xeon).", "Together these used 46 vCPU-minutes."]}}